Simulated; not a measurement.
{"formula": "RbCa2Nb3O10", "space_group": "P4/mmm", "property": "large polarons", "method": {"name": "r²SCAN, by Fröhlich's model and Feynman's solution of it, from the band masses, the Born charges and the vibrations at Γ", "program": "dft", "known_error": "In our tests on six simple semiconductors and halides, the electrons' coupling lay within 20% of the value that follows from measurements in five (listed by Devreese, arXiv:cond-mat/0004497) and was half of it in CuCl (whose measured phonon we took from memory), and holes, edges of d or f bands and compounds of Pb, Bi or Po weren't tested."}, "notes": ["Masses are in electron masses, at the polar phonons' energy from each band edge, and α is the Fröhlich coupling. The model leaves out short-range forces, which can trap a carrier whatever its α.", "The remaining notes are on the crystal's structure and ground state.", "A real form can lie above another if it is made at high pressure or temperature. DFT can also misrank two forms, as r²SCAN puts rutile above anatase, and hcp Co above bcc.", "The gap in r²SCAN is typically 20 to 30% too narrow, by our tests."], "caution": "Some of these results are doubtful; see the notes after them.", "values": {"electron_frohlich_coupling": null, "electron_polaron_binding_meV": null, "electron_polaron_mass_m_e": null, "hole_frohlich_coupling": null, "hole_polaron_binding_meV": null, "hole_polaron_mass_m_e": null, "mean_longitudinal_polar_phonon_meV": null}, "structure": {"cell": {"a": 3.907, "c": 15.058}, "sites": [["Rb", "1a", 0, 0, 0], ["Ca", "2g", 0, 0, 0.3506], ["Nb", "1d", 0.5, 0.5, 0.5], ["Nb", "2h", 0.5, 0.5, 0.2179], ["O", "2e", 0, 0.5, 0.5], ["O", "2h", 0.5, 0.5, 0.1005], ["O", "2h", 0.5, 0.5, 0.3708], ["O", "4i", 0, 0.5, 0.2464]], "relaxed_in": "r²SCAN", "starting_structure": "a calculated one from the Materials Project"}, "ground_state": {"method": "r²SCAN", "program": "dft", "energy_above_hull_meV_per_atom": 46, "magnetic_order": "none"}, "notes_on_the_results": {"notes": ["A vibration at Γ is imaginary, at 128i cm⁻¹, so the crystal would distort. That vibration's kinetic energy is 79% O and 18% Ca.", "ε∞ is 4.19. What follows is for the undistorted crystal, and leaves out any vibration that stays imaginary with the long wave's own field. By the others, 1/ε∞ − 1/ε₀, as a mean over directions, is 0.236. The longitudinal polar modes that screen most lie between 25 and 104 meV. One mean stands for them only roughly. Of all this, only ε∞ counts as a value.", "Electrons, at Γ: the conductivity mass is 0.49, and α uses ⟨√m⟩² = 0.64. Summed over the polar modes, α is 3.15, and with a mean phonon of 56 meV the length √(ħ/2mω) is 10.3 Å. The polaron is bound by 185 meV, and its mass is 1.6. With the band's anisotropy, the coupling is taken to add to the polaron's mass as α = 4.58 would in a round band. By direction and band, the masses run from about 0.30 to 8.2 or more, so one mass stands for them only roughly. None of these numbers for the electrons counts as a value, since the crystal would distort.", "Holes, at A: their bands are flat in some direction, so they have no mass, and the model doesn't apply.", "The remaining notes are on the crystal's structure and ground state.", "The crystal lies 46 meV per atom above another structure of this formula, one from OQMD in space group Pc."]}, "run_times": {"this_property": ["r²SCAN DFPT Γ-point phonons, permittivity and Born charges with their ground state (16 atoms, 64 k-points, further k-points of its own for the field's response): 58 s on 16 vCPUs (Intel Xeon).", "r²SCAN single point with band energies, 2 runs (16 atoms, 36 k-points, bands at 49 k-points): 34 to 35 s each on 4 vCPUs (Intel Xeon).", "Together these used 20 vCPU-minutes."]}}